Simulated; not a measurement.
{"formula": "BaMg12", "space_group": "I4/mmm", "property": "plasma frequency and Fermi velocity", "method": {"name": "r²SCAN", "program": "The DFT code and BoltzTraP2 26.3.1", "known_error": "In our tests on 28 metals, its plasma frequencies missed the measured ones by 13% in the median and were mostly too high, most of all in the magnets Fe and FeSn, at 1.7 and 2.6 times the measured."}, "notes": ["BoltzTraP2 interpolated the bands from 3272 irreducible k-points. The sums over the Fermi surface are at 300 K, without spin–orbit coupling. The plasma frequency is Drude's, unscreened. All electrons are taken to have one mean free path λ, which isn't calculated. Correlations that make electrons heavier are left out."], "structure": {"cell": {"a": 10.571, "c": 5.941}, "sites": [["Ba", "2a", 0, 0, 0], ["Mg", "8f", 0.25, 0.25, 0.25], ["Mg", "8i", 0.3567, 0, 0], ["Mg", "8j", 0.2773, 0.5, 0]], "relaxed_in": "r²SCAN", "starting_structure": "a calculated one from the Open Quantum Materials Database"}, "values": {"plasma_frequency_eV": 4.0, "rms_fermi_velocity_1e5_m_per_s": 6.36, "resistivity_times_mean_free_path_1e-16_ohm_m2": 21.3, "lowest_plasma_frequency_eV": 3.44, "highest_plasma_frequency_eV": 4.95, "resistivity_times_mean_free_path_along_best_axis_1e-16_ohm_m2": 15.0, "resistivity_times_mean_free_path_along_worst_axis_1e-16_ohm_m2": 26.9}, "ground_state": {"method": "r²SCAN", "program": "dft", "energy_above_hull_meV_per_atom": 10, "magnetic_order": "none"}, "notes_on_the_results": {"notes": ["The plasma frequency is 3.44 eV in the ab plane and 4.95 along c, with a root mean square of 4.00. On their own k-mesh, these sums have 0.39 states per eV and atom at the Fermi level.", "The resistivity times λ is 26.9 × 10⁻¹⁶ Ω m² in the ab plane and 15.0 along c, with a harmonic mean of 21.3."]}, "run_times": {"this_property": ["r²SCAN single point with band energies, 12 runs (13 atoms, 160 k-points): from 7 s (bands at 36 k-points) to 50 s (bands at 1,636 k-points) on 16 vCPUs (AMD EPYC), summing to 4.4 min.", "BoltzTraP2, band interpolation and Boltzmann transport, 5 runs (13 atoms, 8 bands): from 6 s (36 irreducible k-points) to 20 s (1,188 irreducible k-points) on 4 vCPUs (AMD EPYC), summing to 52 s.", "BoltzTraP2, band interpolation and Boltzmann transport (13 atoms, 8 bands, 3,272 irreducible k-points): 51 s on 32 vCPUs (AMD EPYC).", "Together these used 1.7 vCPU-hours."]}}